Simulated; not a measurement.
{"formula": "ScNi2Cu", "space_group": "I4/mmm", "property": "optical response and colour of a metal", "method": {"name": "r²SCAN", "program": "dft", "known_error": "In our tests on 21 metals, its reflectance near 633 nm missed the measured one by 4 percentage points in the median, but by 19 to 28 in copper, TiN and AuAl₂, and in an earlier test by 38 in VN."}, "notes": ["The spectrum is that of independent particles, without local fields or spin–orbit coupling. The free electrons' damping isn't calculated, but taken as 0.1 eV. The transitions between bands are smeared by 0.1 eV, and their lifetimes, which would smooth peaks and dips, are left out.", "A reflectance is a flat surface's at normal incidence, and the colour is that of its mirror reflection in daylight. They and ε are means over polarisations. The film is free-standing and has that mean ε, and the sunlight is AM1.5G. The sphere is far smaller than the wavelength, and a value for a range is a mean over photon energy.", "r²SCAN puts the filled d bands of Cu too high, so any transitions from them begin too low, in a true metal by some tenths of an eV.", "The lowest plasmon is taken as the first energy at which ε₁ rises through zero with an ε₂ under 2, or under 5 if that zero is sharp. The strongest peak of energy loss can lie far higher. Over 8 eV ε₁ often grazes zero, so the plasmon can be many eV wide, and another zero could have counted. Its energy hasn't been tested against measurement."], "structure": {"cell": {"a": 3.853, "c": 6.923}, "sites": [["Sc", "2a", 0, 0, 0], ["Ni", "4d", 0, 0.5, 0.25], ["Cu", "2b", 0, 0, 0.5]], "relaxed_in": "r²SCAN", "starting_structure": "a calculated one from the Alexandria database"}, "values": {"unscreened_plasma_energy_of_free_electrons_eV": 4.46, "least_unscreened_plasma_energy_over_polarisations_eV": 3.98, "polarisation_of_plasmon_and_onset": "along c", "lowest_plasmon_eV": 13.39, "interband_onset_eV": null, "reflectance_percent": {"450 nm": 56, "550 nm": 58, "633 nm": 60, "650 nm": 61}, "permittivity_at_633_nm": {"ε1": -4.5, "ε2": 23}, "interband_ε2": {"0.5 eV": 17, "0.75 eV": 28, "1 eV": 43, "1.25 eV": 40, "1.5 eV": 38, "2 eV": 23, "3 eV": 11, "5 eV": 8.7}, "plasmonic_quality_−ε1/ε2_at_633_nm": 0.19, "colour_CIELAB": {"L*": 81, "a*": 1, "b*": 3, "C*": 3}, "sunlight_absorbed_by_an_opaque_piece_percent": 39, "daylight_through_a_10_nm_film_percent": 21, "width_of_hyperbolic_range_eV": 0.0, "absorption_of_a_small_sphere_in_water_um2_per_um3": {"400 to 700 nm": 16, "700 to 1350 nm": 3.6}, "mean_interband_ε2_from_800_to_2500_nm": 35}, "ground_state": {"method": "r²SCAN", "program": "dft", "energy_above_hull_meV_per_atom": 82, "magnetic_order": "none"}, "notes_on_the_results": {"notes": ["The free electrons' plasma energy is 4.46 eV (4.0 across c and 5.3 along c). The plasmon is given for light polarised along c, where the crystal conducts best. That polarisation's ε₁ first rises through zero at 0.76 eV, but with an ε₂ of 44 that is too damped to count as a plasmon. The lowest zero that is sharp, or has little loss, is the plasmon at 13.39 eV.", "Up to 8 eV, the mean ε₂ of the transitions between bands has a local peak of 44 at 1.1 eV. For light polarised along c, the ε₂ of the transitions between bands is already over 1 at 0.3 eV, the lowest energy that is looked at, so no onset is given. A clear window, in which it stays under 1 just above the plasmon, is looked for only where the plasmon lies under 5 eV.", "The absorption of a small sphere of it in water has no strong, clear peak between 0.5 and 5 eV, but rises to 58 μm² per μm³ by 5 eV. The sphere's plasmon needs ε₁ near −3.5 and a small ε₂.", "From 1.02 eV to 1.55 eV, ε₁ is negative for one polarisation and positive for another, and that is the widest of several such stretches. But to count as hyperbolic it has to be larger in size than ε₂ in both, and no such range is 0.05 eV wide. Within that stretch it comes nearest at 1.24 eV, where ε is 15 + 40i across c and −17 + 45i along c."]}, "run_times": {"this_property": ["r²SCAN single point with independent-particle optics (4 atoms, 1,152 k-points, 288-point k-mesh for the optics, 66 bands, k·p interpolation between the k-points): 39 s on 4 vCPUs (Intel Xeon)."]}}